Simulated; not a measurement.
{"formula": "Sc4CoRh2In", "space_group": "R-3m", "property": "relaxed structure and formation energy", "method": {"name": "r²SCAN", "program": "dft", "known_error": "On magnetic metals in our tests, it missed measured formation enthalpies by 0.08 eV per atom and volumes by 2% on average. Its competing phases and elements may have used any of our builds. Put on one zero, their energies agreed within 0.13 meV per atom in nine of ten, but about one magnetic run in fifty ended in another state."}, "notes": ["A learned potential took the relaxation's first steps, and DFT finished it. No distortion of lower symmetry was looked for, except any that an order of spins or orbitals brings, so the crystal may be unstable against one.", "The hull is built from a list of measured and predicted phases of these elements, in the same method. Most of those were relaxed by a learned potential and then loosely by DFT, which in a few left the potential's cell as it was.", "In our tests the cohesive energies of 22 transition metals missed by 0.4 eV per atom on average, and a compound carries its elements' errors in proportion.", "The states at the Fermi level are averaged over about 0.1 eV.", "A label such as Sc1 counts that element's sites, in the structure's order.", "Our list of phases has no other structure of this formula, so none was compared.", "r²SCAN puts the magnetic metals Cr, Fe and Co too low in energy beside many of their compounds, so one that has been made can seem unstable, most of all where that element is among its competing phases. In our tests, the formation energies of CoSb, Co₂P, Zr₂Co, HfCo₂, FeGe, FeSi and Cr₃Si lay about 0.1 to 0.2 eV per atom above measured ones, but those of Pt's alloys with Cr or Fe (CrPt₃, FePt, FePt₃ and Fe₃Pt) lay about as far below.", "r²SCAN can give a metal moments that are too large, or that the real one lacks, and can choose the wrong order."], "values": {"formation_energy_eV_per_atom": -0.683, "energy_above_hull_meV_per_atom": 87, "cohesive_energy_eV_per_atom": 4.95, "band_gap_eV": 0.0, "states_at_fermi_level_per_eV_per_atom": 0.39, "unenhanced_sommerfeld_coefficient_mJ_per_K2_per_mol_of_atoms": 0.91, "density_g_per_cm3": 6.52, "volume_Å3_per_atom": 17.8, "magnetic_order": "antiferromagnetic", "kind_of_order_is_decided_in_this_method": true, "net_moment_μB_per_formula_unit": 0.0, "dimensions_of_bonding": 3, "is_polar": false, "nearest_neighbours_Å": {"Sc–Co": 2.67, "Sc–Rh": 2.73, "Sc–In": 2.92}, "neighbours": {"Sc1": "1 Co at 2.67 Å, 4 Rh (3 at 2.78 and 1 at 3.06 Å), 3 In at 2.92 Å and 6 Sc (3 at 3.26 and 3 at 3.54 Å)", "Sc2": "4 Rh (1 at 2.73 and 3 at 2.89 Å), 3 Co at 2.80 Å, 1 In at 3.00 Å and 6 Sc (3 at 3.14 and 3 at 3.26 Å)", "Co": "8 Sc (2 at 2.67 and 6 at 2.80 Å) [cube]", "Rh": "8 Sc at 2.73 to 3.06 Å, 3 In at 3.29 Å and 3 Co at 3.29 Å", "In": "8 Sc (6 at 2.92 and 2 at 3.00 Å) and 6 Rh at 3.29 Å"}, "lowest_mixture_of_other_formulas": [{"formula": "ScRh", "space_group": "Pm-3m", "share_of_atoms": 0.5, "formation_energy_eV_per_atom": -1.075, "structure_is_from": "the Materials Project"}, {"formula": "Sc2CoIn", "space_group": "P4/mmm", "share_of_atoms": 0.5, "formation_energy_eV_per_atom": -0.466, "structure_is_from": "OQMD"}], "energy_above_that_mixture_meV_per_atom": 87}, "structure": {"cell": {"a": 4.639, "c": 22.922}, "sites": [["Sc", "6c", 0, 0, 0.1163], ["Sc", "6c", 0, 0, 0.3689], ["Co", "3a", 0, 0, 0], ["Rh", "6c", 0, 0, 0.2499], ["In", "3b", 0, 0, 0.5]], "relaxed_in": "r²SCAN", "before_relaxation": {"source": "a calculated one from the Alexandria database", "space_group": "R-3m", "cell": {"a": 4.637, "c": 23.024}, "sites": [["Sc", "6c", 0, 0, 0.1145], ["Sc", "6c", 0, 0, 0.3685], ["Co", "3a", 0, 0, 0], ["Rh", "6c", 0, 0, 0.2507], ["In", "3b", 0, 0, 0.5]]}}, "notes_on_the_results": {"notes": ["The formation energy is relative to hcp Sc (ferromagnetic in r²SCAN, unlike the real metal; the moments lower that metal by about 40 meV per Sc atom), ferromagnetic fcc Co (lower in r²SCAN than its usual form), fcc Rh and tetragonal In."]}, "run_times": {"relaxation_and_ground_state": ["The learned potential PET-OMat, first guess at the structure, which DFT may not use (8 atoms): 7 s on 4 vCPUs (AMD EPYC).", "r²SCAN single point, 4 runs (8 atoms): from 6 s (338 k-points, light settings) to 17 s (392 k-points, spin-polarised, light settings) on 4 vCPUs, summing to 47 s.", "r²SCAN single point, 5 runs (spin-polarised): from 15 s (16 atoms, 169 k-points, light settings) to 34 s (16 atoms, 196 k-points, light settings) on 16 vCPUs (Intel Xeon), summing to 2.0 min.", "r²SCAN relaxation (8 atoms, 256 k-points, spin-polarised, 5 steps): 14 s on 16 vCPUs (Intel Xeon).", "r²SCAN single point with band energies (16 atoms, 392 k-points, bands at 88 k-points, spin-polarised): 58 s on 16 vCPUs (Intel Xeon).", "Together these used 55 vCPU-minutes."]}}